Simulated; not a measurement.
{"formula": "ScZrMnNi3", "space_group": "R3m", "property": "orbital make-up of the electronic states", "method": {"name": "r²SCAN, with Löwdin's projections of the states", "program": "our DFT code", "known_error": "In our tests on 61 crystals, our DFT code and VASP agreed within 0.05 eV on a centre and 1 point on a share nine times in ten, but another choice of orbitals often changes a share by 10 to 60% of itself, and typically moves a centre by 0.1 eV, or by 0.3 for an early metal's d and 0.7 for a metal's p."}, "notes": ["Our DFT code projects the states on free atoms' orbitals, made orthogonal by Löwdin's method, and our own script averages over energy, so counts and shares are approximate.", "A shell's centre is the mean energy of the middle 80% of its filled states, over all its element's atoms, and its marks are the means around their 10% and 90% points. Its count includes its share of the bonds, so a formally empty shell has one too.", "Energies are from the Fermi level, and states are counted down to −12 eV, or −17 for Sc 3d and Zr 4d. A shell may have gaps between its marks, so its centre is a mean and needn't be a level. Weight in a distant band can pull a mark far out, and the centre too.", "Densities of states are of both spins, and are converged to about 5%, except beside narrow peaks and in dips. Those at the Fermi level are averaged over about 0.1 eV, so beside a steep edge they take in its tail.", "The rest of the states lies in shells that aren't named, such as most elements' outer s, or in no orbital, as between the atoms. Most metals' empty p shells aren't projected on, so their neighbours' counts and shares take in part of that weight.", "The d shell of Sc is wide enough to take in part of the neighbours' states, so its weight in the filled states and at the Fermi level can be too high.", "The remaining notes are on the crystal's structure and ground state.", "r²SCAN can give a metal moments that are too large, or that the real one lacks, and can choose the wrong order."], "structure": {"cell": {"a": 4.979, "c": 11.944}, "sites": [["Sc", "3a", 0, 0, 0], ["Zr", "3a", 0, 0, 0.251], ["Mn", "3a", 0, 0, 0.6263], ["Ni", "9b", 0.1669, 0.8331, 0.4591]], "relaxed_in": "r²SCAN", "starting_structure": "a calculated one from the Materials Project"}, "values": {"filled_shells": {"Sc 3d": {"electrons_per_atom": 1.9, "centre_eV": -2.19, "lower_mark_eV": -4.4, "upper_mark_eV": -0.3}, "Zr 4d": {"electrons_per_atom": 3.2, "centre_eV": -2.41, "lower_mark_eV": -4.5, "upper_mark_eV": -0.4}, "Mn 3d": {"electrons_per_atom": 5.7, "centre_eV": -2.72, "lower_mark_eV": -4.2, "upper_mark_eV": -0.9}, "Ni 3d": {"electrons_per_atom": 8.8, "centre_eV": -2.34, "lower_mark_eV": -3.7, "upper_mark_eV": -1.1}}, "states_at_the_fermi_level_per_eV_per_atom": 0.77, "mean_states_per_eV_per_atom_in_ranges_from_the_fermi_level": {"−1.5 to 0 eV": 0.99, "−0.3 to 0 eV": 0.78, "0 to 0.3 eV": 0.68, "0 to 1.5 eV": 1.1}, "shares_at_the_fermi_level_percent": {"Ni 3d": 27, "Zr 4d": 22, "Sc 3d": 16, "Mn 3d": 11, "the rest": 24}, "states_at_the_fermi_level_per_eV_per_atom_of_its_element": {"Sc 3d": 0.73, "Zr 4d": 0.99, "Mn 3d": 0.52, "Ni 3d": 0.41}}, "ground_state": {"method": "r²SCAN", "program": "our DFT code", "energy_above_hull_meV_per_atom": 17, "magnetic_order": "ferromagnetic"}, "notes_on_the_results": {"notes": ["Within 1.5 eV of the Fermi level the density of states, per eV and atom and averaged over about 0.1 eV, is highest (1.86) at the lower end of that range. Within 1.5 eV of the Fermi level it is lowest (0.56) at −0.45 eV."]}, "run_times": {"this_property": ["Our DFT code, r²SCAN single point with density of states (6 atoms, 9×9×9 k-mesh, 16×16×16 k-mesh for the density of states, spin-polarised): 50 s on 16 vCPUs (AMD EPYC)."]}}